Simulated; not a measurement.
{"formula": "Bi2CoPtO8", "space_group": "Cmmm", "property": "plasma frequency and Fermi velocity", "method": {"name": "r²SCAN+U (U = 2.3 eV on Co)", "program": "The DFT code and BoltzTraP2 26.3.1", "known_error": "In our tests on 28 metals, its plasma frequencies missed the measured ones by 13% in the median and were mostly too high, most of all in the magnets Fe and FeSn, at 1.7 and 2.6 times the measured."}, "notes": ["BoltzTraP2 interpolated the bands from 11004 irreducible k-points. The sums over the Fermi surface are at 300 K, without spin–orbit coupling. The plasma frequency is Drude's, unscreened. All electrons are taken to have one mean free path λ, which isn't calculated. Correlations that make electrons heavier are left out.", "These figures depend on the U, and this method can leave a real Mott insulator metallic.", "These are the figures of the magnetic order that is given, and can change much with that order.", "The remaining notes are on the crystal's structure and ground state.", "The ground state's two gaps alone don't show whether spin–orbit coupling has inverted the bands.", "r²SCAN+U can choose the wrong magnetic order, or give one to a crystal that really has none."], "caution": "Some of these results are doubtful; see the notes after them.", "structure": {"cell": {"a": 6.598, "b": 6.66, "c": 6.672}, "sites": [["Bi", "4k", 0, 0, 0.247], ["Co", "2b", 0.5, 0, 0], ["Pt", "2c", 0.5, 0, 0.5], ["O", "4i", 0, 0.2026, 0], ["O", "4j", 0, 0.2022, 0.5], ["O", "8o", 0.3169, 0, 0.2579]], "relaxed_in": "r²SCAN+U (U = 2.3 eV on Co)", "starting_structure": "a calculated one from the Alexandria database"}, "values": {"plasma_frequency_eV": 0.46, "rms_fermi_velocity_1e5_m_per_s": 1.65, "resistivity_times_mean_free_path_1e-16_ohm_m2": 493, "lowest_plasma_frequency_eV": 0.43, "highest_plasma_frequency_eV": 0.5, "resistivity_times_mean_free_path_along_best_axis_1e-16_ohm_m2": 418, "resistivity_times_mean_free_path_along_worst_axis_1e-16_ohm_m2": 545}, "ground_state": {"method": "r²SCAN+U", "program": "dft", "energy_above_hull_meV_per_atom": 84, "magnetic_order": "antiferromagnetic"}, "notes_on_the_results": {"notes": ["The plasma frequency is 0.50 eV along c, 0.46 along a and 0.43 along b, with a root mean square of 0.46. On their own k-mesh, these sums have 0.037 states per eV and atom at the Fermi level.", "The resistivity times λ is 418 × 10⁻¹⁶ Ω m² along c, 540 along b and 545 along a, with a harmonic mean of 493.", "In this method it has few carriers, whose number rests on a slight overlap of the bands, so these figures are only rough.", "The remaining notes are on the crystal's structure and ground state.", "The crystal's relaxation began in space group P2/m with 12 atoms in the primitive cell, and ended within 0.03 Å of the higher symmetry of space group Cmmm.", "The crystal comes out as a metal with its U, which suits insulators: a U favours moments, and an order of charges or orbitals that would open a gap can be missed."]}, "run_times": {"this_property": ["r²SCAN+U single point with band energies, 42 runs (24 atoms, 324 k-points, spin-polarised): from 33 s (bands at 80 k-points) to 2.0 min (bands at 500 k-points) on 16 vCPUs, summing to 64 min.", "BoltzTraP2, band interpolation and Boltzmann transport, 4 runs (24 atoms, 8 bands): from 3 s (80 irreducible k-points) to 9 s (1,433 irreducible k-points) on 4 vCPUs, summing to 18 s.", "BoltzTraP2, band interpolation and Boltzmann transport, 2 runs (24 atoms, 8 bands): 42 s (3,940 irreducible k-points) and 10 min (11,004 irreducible k-points) on 32 vCPUs (AMD EPYC).", "Together these used 23 vCPU-hours."]}}